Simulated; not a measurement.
{"property": "core-level binding energies and their shifts (XPS)", "surface": "hydroxylated hexagonal La₂O₃(0001), with 10.0 OH per nm²", "species": "What this step leaves on the surface.", "step": "Co-reactant's ligand exchange, on hydroxylated hexagonal La₂O₃(0001), with 10.0 OH per nm²: first Zr(NMe₂)₄ binds at O–H and loses NMe₂ as HNMe₂; and in this step H₂O replaces the grafted group's NMe₂ with OH, releasing HNMe₂", "equation": "O–Zr(NMe₂)₃* + H₂O → O–Zr(NMe₂)₂(OH)* + HNMe₂", "notation": "A star marks what is bound to the surface. The atoms before a grafted atom count the surface's hydrogens that its ligands have taken, and it may be bonded to more. NMe₂ is dimethylamido.", "molecules": ["Zr(NMe₂)₄, tetrakis(dimethylamido)zirconium (TDMAZ)", "H₂O, water", "HNMe₂, dimethylamine"], "structure_from": "r²SCAN+rVV10 in our DFT code relaxed it, after a search with a learned potential. In that functional the step's energy is -0.66 eV, where a negative one is downhill. That doesn't show that the step occurs, and the product may have lower forms.", "series": ["Core levels after a step on several surfaces: first Zr(NMe₂)₄ binds at X–H and loses NMe₂ as HNMe₂; and in this step H₂O replaces the grafted group's NMe₂ with OH, releasing HNMe₂, changing the surface", "Core levels after a step on hydroxylated hexagonal La₂O₃(0001), with 10.0 OH per nm²: first M(NMe₂)₄ binds at O–H and loses NMe₂ as HNMe₂; and in this step H₂O replaces the grafted group's NMe₂ with OH, releasing HNMe₂, changing the central atom M", "Core levels after a step on hydroxylated hexagonal La₂O₃(0001), with 10.0 OH per nm²: first ZrL₄ binds at O–H and loses L as HL; and in this step H₂O replaces the grafted group's L with OH, releasing HL, changing the ligand L", "Core levels after a step on hydroxylated hexagonal La₂O₃(0001), with 10.0 OH per nm²: first a precursor of Zr binds at O–H and loses NMe₂ as HNMe₂; and in this step H₂O replaces the grafted group's NMe₂ with OH, releasing HNMe₂, changing the rest of the precursor"], "slab": "The slab was cut from the bulk crystal, with 2 layers of five planes, of which the lowest is held. Water was split on it, at places that were sought with the learned potential PET-MAD and ranked in r²SCAN+rVV10. Its top layer is an oxyhydroxide, with one OH in twelve buried. Its back is bare and relaxed. Here its cell has 61 O, 36 La, 24 H, Zr, 4 C and 2 N in all, on 1.20 nm², which makes 0.83 of the added species per nm². The ending has many forms. This is the lowest that a search found in this cell, and an adsorbate may bring about a lower one. The clean face is metastable, as a rearranged form of a slab of 108 atoms lies about 0.2 eV lower in r²SCAN+rVV10.", "definition": "A binding energy is the energy that takes one electron out of that atom's core shell, with the other electrons relaxed and the nuclei held, as in the main line of an X-ray photoelectron spectrum (XPS). It counts from the clean face's vacuum level, with the substrate's own lines held where they are on the clean face, as spectra are aligned in practice. A measured spectrum counts from the sample's Fermi level, and so lies several eV lower, so it's the distances between the lines here, the substrate's included, that compare with one. A shift is this line less the other, so that a positive one is a higher binding energy. Its initial-state part is the change in the depth of the shell's Kohn–Sham level without a hole, and its final-state part is the rest, which is negative where the hole is better screened. Satellites, multiplets and vibrations are left out.", "method": "Plane-wave PAW DFT in VASP 6.6.1, in r²SCAN, HSE06 and PBEsol, all on that one structure, with a cutoff of 450 eV, real-space projectors, Gaussian smearing of 0.05 eV, the Γ point, and the Coulomb kernel cut off across the vacuum. The PAW files are O, La, H, Zr_sv, C and N_GW. Each energy is the difference of two self-consistent total energies, with and without the hole (ΔSCF). The hole is spherical and has no spin, and the rest of the core is frozen. The runs have no spin. The electron leaves the slab. Our own classical correction turns the thin slab, with a hole in every cell, into a thick solid with one hole. It treats the hole as a charge in a layered dielectric (after Komsa and Pasquarello, Phys. Rev. Lett. 110, 095505, 2013), whose permittivity is the slab's own answer to a field in r²SCAN. With a hole the bands' fillings are held, with few or no empty bands, so VASP's warnings of too few bands and of their order are expected. The energy is minimised until a step gains under 3 meV, or for at most 16 steps (twice, if those still gain over 30), in PBEsol from the ground state's orbitals, and then in each other functional from the last one's. That aims at the state which grows out of the ground state, though where the hole pulls an empty level down, electrons can drift into it. Charges are Bader's, from critic2, and count the hole's own. They're only a rough guide to a shift, since a hole makes its atom's basin swell, and the border between two atoms of one element moves easily. So a species' gain of Bader electrons overstates what the hole draws from the slab, most of all where its atom is bonded to the surface. A bond here is a distance within about 0.4 Å of the sum of two covalent radii.", "scale": "The calculation gives only differences, so each functional is made to match one measured line of each element, which no shift depends on: Zr 3d5/2 at 178.8 eV from the Fermi level in zirconium (as given by the X-Ray Data Booklet), with HSE06 made to match r²SCAN on ZrCl4 gas instead; O 1s at 539.9 eV in H2O gas (as given by Ozaki et al., 2016); N 1s at 405.52 eV in NH3 gas (as given by Jana and Herbert, 2023); C 1s at 290.84 eV in CH4 gas (as given by Wang and Chong, 2025). ", "known_errors": "Our lab check was on OH, water and small molecules on oxides, half of them on TiO₂. r²SCAN missed 14 measured shifts between two lines of one element in one sample by 0.30 eV on average, or 11% of their mean size (HSE06 by 0.31 eV and PBEsol by 0.29 eV), and by 1.1 at most, and had the right sign in 14 of the 14 of 0.2 eV or more. It missed 4 distances between lines of unlike elements by 0.34 eV on average, or 0.16% (HSE06 by 0.26 eV and PBEsol by 0.53 eV), and by 0.5 at most. That met our own marks. It had no case like this one, with such a species on this sort of substrate, so these values' errors may be larger. A transition metal's own line in a compound is less sure: r²SCAN missed 6 measured shifts of Ti, Cr, Fe and Co between gases by 0.45 eV on average, or 18% (HSE06 by 0.30 eV). The scale of Zr is set in a metallic crystal, and carries over to other materials less well. On such scales r²SCAN's binding energies of gases were off from measurements by -0.1 to +0.1 eV for Sn, -1.2 to -0.3 eV for Ti, -1.1 to -0.3 eV for Cr, +0.3 to +0.4 eV for Fe and +0.2 to +0.9 eV for Co (at most 0.3%), and no other element was tested. A distance between such a line and another element's has that error too, and shifts between like compounds should be surer. On the molecules by which we chose the PAW files, r²SCAN's shifts differed on average from those of all-electron PySCF, whose whole core relaxes, by 0.05 eV for Zr (2%; 4 molecules; 0.05 eV in the final-state part alone), 0.03 eV for O (2%; 8 molecules; 0.05 eV in the final-state part alone), 0.04 eV for N (1%; 8 molecules; 0.02 eV in the final-state part alone) and 0.05 eV for C (1%; 10 molecules; 0.03 eV in the final-state part alone). In tests on a few insulators and semiconductors, a line moved by 0.03 eV on average and 0.16 at most with the holes twice as far apart, at the same coverage (21 holes, in PBEsol); by 0.03 eV on average and 0.10 at most with a thicker slab (9 holes, in PBEsol); by 0.01 eV on average and 0.08 at most with a finer k-mesh (15 holes, in PBEsol); by 0.03 eV on average and 0.13 at most with a cutoff of 600 eV and exact projectors (9 holes, in r²SCAN). Between our thin slabs of one compound, the distance of the substrate's own lines from each other varies by up to about 0.4 eV (0.7 in SrTiO₃). No shift of a surface species from a free molecule was checked against measurements, and such a one also has the error of the face's vacuum level. The lines are for this coverage, and include the field of the species in the other cells. In three PBEsol tests outside metals, a quarter of the coverage moved a line by 0.14 to 0.37 eV, or 14 to 27% of the species' change to the vacuum level. A line also depends on its structure: bonds 0.02 Å shorter moved one molecule's Hf 4f by 0.22 eV.", "not_calculated": "La's line, which charge transfer splits in two.", "substrate": {"about": "Its own lines are of a hole on one atom near the clean slab's middle, which is only 6 Å under its outermost atoms, moved by their initial-state shifts to the mean of that element's atoms there.", "doubt": "The energy of the hole in O was slow to settle, so such a line, and the shifts from it, are less sure.", "binding_energy_eV": {"O 1s": {"r²SCAN": 532.08, "HSE06": 532.0, "PBEsol": 532.34}}, "standard_deviation_of_those_atoms'_levels_in_r²SCAN_eV": {"O": 0.11}, "electronic_permittivity_in_the_slab's_middle_in_r²SCAN": 4.2, "change_of_the_vacuum_level_from_the_clean_face's_in_r²SCAN_eV": 0.75}, "lines": [{"line": "Zr 3d5/2", "atom": "Zr1", "which_is": "Zr in C4H13N2OZr, bonded to 2 N and O, and to 3 O of the surface", "atoms_like_it_with_itself": 1, "bond_lengths_ang": {"N": [2.1, 2.19], "O": [2.11], "surface O": [1.99, 2.25, 2.39]}, "height_over_the_clean_face's_outermost_heavy_atom_ang": 1.2, "doubt": "Its energy was slow to settle, as La₂O₃'s is without a hole too, and so is a little less sure.", "binding_energy_eV": {"r²SCAN": 184.17, "HSE06": 184.17, "PBEsol": 183.84}, "shifts": [{"from": "free Zr(NMe2)4's Zr bonded to 4 N", "eV": {"r²SCAN": -1.04, "HSE06": -1.06, "PBEsol": -1.09}, "initial-state_part_in_r²SCAN_eV": -0.44, "final-state_part_in_r²SCAN_eV": -0.6}], "in_r²SCAN": {"bader_charge_without_and_with_the_hole_e": [2.56, 2.55], "species'_gain_of_bader_electrons_with_the_hole": 0.4, "correction_for_the_hole's_images_already_included_eV": 3.35}}, {"line": "O 1s", "atom": "O2", "which_is": "O in C4H13N2OZr, bonded to H and Zr", "atoms_like_it_with_itself": 1, "bond_lengths_ang": {"H": [0.96], "Zr": [2.11]}, "hydrogen_bonds": ["accepted from O, 1.97 Å from the H"], "height_over_the_clean_face's_outermost_heavy_atom_ang": 2.2, "doubt": "Its energy was slow to settle, as La₂O₃'s is without a hole too, and so is a little less sure.", "binding_energy_eV": {"r²SCAN": 534.29, "HSE06": 534.25, "PBEsol": 534.33}, "shifts": [{"from": "the substrate's own line", "eV": {"r²SCAN": 2.21, "HSE06": 2.24, "PBEsol": 1.99}, "initial-state_part_in_r²SCAN_eV": 0.54, "final-state_part_in_r²SCAN_eV": 1.67}, {"from": "free H2O's O bonded to 2 H", "eV": {"r²SCAN": -5.61, "HSE06": -5.65, "PBEsol": -5.57}, "initial-state_part_in_r²SCAN_eV": -2.57, "final-state_part_in_r²SCAN_eV": -3.04}], "in_r²SCAN": {"bader_charge_without_and_with_the_hole_e": [-1.36, -0.81], "species'_gain_of_bader_electrons_with_the_hole": 0.19, "correction_for_the_hole's_images_already_included_eV": 3.44}}, {"line": "N 1s", "atom": "N3", "which_is": "N in C4H13N2OZr, bonded to 2 C and Zr", "atoms_like_it_with_itself": 2, "bond_lengths_ang": {"C": [1.45, 1.45], "Zr": [2.19]}, "hydrogen_bonds": ["accepted from O, 2.04 Å from the H"], "height_over_the_clean_face's_outermost_heavy_atom_ang": 1.8, "doubt": "Its energy was slow to settle, as La₂O₃'s is without a hole too, and so is a little less sure.", "binding_energy_eV": {"r²SCAN": 400.88, "HSE06": 400.92, "PBEsol": 401.03}, "shifts": [{"from": "free Zr(NMe2)4's N bonded to 2 C and Zr", "eV": {"r²SCAN": -1.97, "HSE06": -1.96, "PBEsol": -1.98}, "initial-state_part_in_r²SCAN_eV": -1.19, "final-state_part_in_r²SCAN_eV": -0.78}], "in_r²SCAN": {"bader_charge_without_and_with_the_hole_e": [-1.3, -1.22], "species'_gain_of_bader_electrons_with_the_hole": 0.17, "range_of_the_like_atoms'_initial-state_shifts_from_this_one_eV": [0.0, 0.14], "correction_for_the_hole's_images_already_included_eV": 3.41}}, {"line": "C 1s", "atom": "C4", "which_is": "C in C4H13N2OZr, bonded to 3 H and N", "atoms_like_it_with_itself": 4, "bond_lengths_ang": {"H": [1.09, 1.1, 1.1], "N": [1.45]}, "height_over_the_clean_face's_outermost_heavy_atom_ang": 3.7, "doubt": "Its energy was slow to settle, as La₂O₃'s is without a hole too, and so is a little less sure.", "binding_energy_eV": {"r²SCAN": 289.17, "HSE06": 289.18, "PBEsol": 289.13}, "shifts": [{"from": "free Zr(NMe2)4's C bonded to 3 H and N (the mean of 8 such atoms, at 290.89 eV in r²SCAN, which lie from 290.81 to 290.98)", "eV": {"r²SCAN": -1.72, "HSE06": -1.74, "PBEsol": -1.74}, "initial-state_part_in_r²SCAN_eV": -1.01, "final-state_part_in_r²SCAN_eV": -0.71}], "in_r²SCAN": {"bader_charge_without_and_with_the_hole_e": [0.37, -0.74], "species'_gain_of_bader_electrons_with_the_hole": 0.14, "range_of_the_like_atoms'_initial-state_shifts_from_this_one_eV": [0.0, 0.28], "correction_for_the_hole's_images_already_included_eV": 3.65}}, {"line": "O 1s", "atom": "O5", "which_is": "surface O bonded to H and 3 La, and to Zr of the species", "atoms_like_it_with_itself": 1, "bond_lengths_ang": {"H": [0.97], "La": [2.69, 2.69, 3.02], "species Zr": [2.39]}, "hydrogen_bonds": ["donated to O, 1.97 Å from the H"], "height_over_the_clean_face's_outermost_heavy_atom_ang": -0.1, "doubt": "Its energy was slow to settle, as La₂O₃'s is without a hole too, and so is a little less sure.", "binding_energy_eV": {"r²SCAN": 534.15, "HSE06": 534.11, "PBEsol": 534.14}, "shifts": [{"from": "the substrate's own line", "eV": {"r²SCAN": 2.06, "HSE06": 2.11, "PBEsol": 1.81}, "initial-state_part_in_r²SCAN_eV": 0.9, "final-state_part_in_r²SCAN_eV": 1.16}], "in_r²SCAN": {"bader_charge_without_and_with_the_hole_e": [-1.38, -0.86], "correction_for_the_hole's_images_already_included_eV": 3.18}}, {"line": "O 1s", "atom": "O6", "which_is": "surface O bonded to H and 2 La, and to Zr of the species", "atoms_like_it_with_itself": 1, "bond_lengths_ang": {"H": [0.96], "La": [2.55, 2.56], "species Zr": [2.25]}, "height_over_the_clean_face's_outermost_heavy_atom_ang": 0.0, "doubt": "Its energy was slow to settle, as La₂O₃'s is without a hole too, and so is a little less sure.", "binding_energy_eV": {"r²SCAN": 534.72, "HSE06": 534.71, "PBEsol": 534.71}, "shifts": [{"from": "the substrate's own line", "eV": {"r²SCAN": 2.64, "HSE06": 2.7, "PBEsol": 2.37}, "initial-state_part_in_r²SCAN_eV": 1.31, "final-state_part_in_r²SCAN_eV": 1.33}], "in_r²SCAN": {"bader_charge_without_and_with_the_hole_e": [-1.33, -0.86], "correction_for_the_hole's_images_already_included_eV": 3.17}}, {"line": "O 1s", "atom": "O7", "which_is": "surface O bonded to 2 La, and to Zr of the species", "atoms_like_it_with_itself": 1, "bond_lengths_ang": {"La": [2.4, 2.42], "species Zr": [1.99]}, "height_over_the_clean_face's_outermost_heavy_atom_ang": -0.2, "doubt": "Its energy was slow to settle, as La₂O₃'s is without a hole too, and so is a little less sure.", "binding_energy_eV": {"r²SCAN": 532.42, "HSE06": 532.35, "PBEsol": 532.61}, "shifts": [{"from": "the substrate's own line", "eV": {"r²SCAN": 0.34, "HSE06": 0.35, "PBEsol": 0.27}, "initial-state_part_in_r²SCAN_eV": 0.09, "final-state_part_in_r²SCAN_eV": 0.25}], "in_r²SCAN": {"bader_charge_without_and_with_the_hole_e": [-1.31, -0.81], "correction_for_the_hole's_images_already_included_eV": 3.18}}], "agreement_of_the_functionals": {"shifts_whose_sign_they_agree_on": 8, "shifts_whose_sign_they_disagree_on": 0, "their_mean_span": "0.14 eV, or 6% of the shifts' mean size"}, "clean_face's_top_atoms'_binding_energies_in_r²SCAN_eV": ["O bonded to H and 2 La, 0.0 Å deep: 534.17", "O bonded to H and 3 La, 0.3 Å deep: 534.66", "O bonded to 4 La, 2.4 Å deep: 532.16", "O bonded to 6 La, 3.3 Å deep: 531.82", "O bonded to 5 La, 3.2 Å deep: 531.90"], "structure": {"about": "In Å, with z along the outward normal. The atoms with lines are numbered, and the rest of the species and the slab's nearest atoms follow.", "cell_ang": [[11.786, 0.0, 0.0], [-5.893, 10.207, 0.0], [0.0, 0.0, 27.0]], "atoms": ["Zr1 0.00 0.00 0.00", "O2 -1.54 -1.06 0.98", "N3 1.73 -1.24 0.54", "C4 -0.80 1.84 2.46", "O5 -0.56 -1.86 -1.39", "O6 -1.69 0.82 -1.22", "O7 1.00 0.88 -1.48", "C 2.82 -0.57 1.24", "C 1.57 -2.59 1.05", "H 3.79 -1.08 1.08", "H 2.93 0.46 0.89", "H 2.66 -0.52 2.33", "H 0.76 -3.09 0.52", "H 1.35 -2.61 2.13", "H 2.49 -3.19 0.90", "C 1.12 2.63 1.30", "N 0.12 1.58 1.37", "H 1.82 2.43 0.49", "H 1.70 2.71 2.23", "H 0.66 3.63 1.14", "H -1.57 1.07 2.50", "H -0.29 1.87 3.43", "H -1.30 2.82 2.34", "H -1.55 -1.30 1.90", "H -2.49 1.06 -0.74", "H -1.04 -2.14 -0.59", "H 3.07 -1.94 -0.82", "H 1.19 3.59 -1.12", "H 3.60 0.38 -1.12", "La 1.77 -0.81 -3.00", "La -0.41 2.10 -3.03", "La -2.49 -0.85 -2.97", "H 1.58 -5.36 -0.48", "La -0.41 -4.22 -2.67", "H -2.15 3.53 -1.10", "O 3.53 -2.23 -1.63", "O -0.40 -0.23 -3.82", "O -2.11 3.62 -2.06", "O -4.55 0.56 -1.91", "O 1.16 3.77 -2.07", "H -4.56 0.13 -1.05", "O 3.91 0.58 -2.01", "O -2.11 -3.03 -3.69", "O 1.41 -5.31 -1.43", "H -2.52 -5.27 -0.48", "O 1.87 1.54 -4.42", "O 1.32 -3.02 -3.64", "H -4.06 -2.17 -0.58"]}, "run_times": ["the ground state of a slab in VASP, in PBEsol and then r²SCAN and then HSE06, with its answer to a field (128 atoms): 5,105 s on 16 vCPUs (AMD EPYC).", "a core hole of a slab in VASP, in PBEsol and then r²SCAN and then HSE06, 7 runs (128 atoms): 2,300 to 3,915 s each on 16 vCPUs (AMD EPYC, Intel Xeon)."]}